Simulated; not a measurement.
{"formula": "Zr4GeSi", "space_group": "P4/mcc", "property": "surface energy and work function", "of": {"face": "(0 0 1)", "termination": "half a plane of GeSi, with 4 Zr at 1.34 Å beneath it as cut"}, "method": {"name": "r²SCAN on a slab", "program": "dft", "known_error": "In our r²SCAN tests, work functions were 0.2 eV too low on average and up to 0.7 (37 faces of 16 crystals), and five elements' mean surface energies within 21% of measurement; compounds' are untested."}, "notes": ["The surface stress is rough: in our test on one face of a metal, it went from 0.8 to 1.9 N/m with the mesh and the thickness.", "The cut leaves half of one plane on each side, and a face that ends in a whole plane can have very different values.", "The slab is bare and stoichiometric. A learned potential (PET-OMat) chose its cut and starting positions, from which r²SCAN relaxed it. A reconstruction may have been missed, and no other thickness was tried."], "structure": {"cell": {"a": 6.651, "c": 5.349}, "sites": [["Zr", "8m", 0.1597, 0.3459, 0], ["Ge", "2a", 0, 0, 0.25], ["Si", "2c", 0.5, 0.5, 0.25]], "relaxed_in": "r²SCAN", "starting_structure": "a calculated one from the Alexandria database", "slab": {"atoms": 48, "thickness_A": 10.7, "surface_cell": {"a": 6.65, "b": 13.3, "gamma": 90.0}}}, "values": {"surface_energy_J_per_m2": 2.05, "work_function_eV": 4.27, "tensile_surface_stress_averaged_over_directions_N_per_m": 1.5, "outer_atoms_move_out_from_slab_middle_A": {"Ge": -0.1, "Si": -0.2}}, "ground_state": {"method": "r²SCAN", "program": "dft", "energy_above_hull_meV_per_atom": 1, "magnetic_order": "none"}, "notes_on_the_results": {"notes": ["The cut breaks 27.1 Zr–Zr (3.20 to 3.42 Å), 9.0 Zr–Ge (2.87 Å), 9.0 Zr–Si (2.82 Å), 2.3 Ge–Ge (2.67 Å) and 2.3 Si–Si (2.67 Å) bonds per nm², for the two new faces together.", "Another cut of this face gives 2.12 J/m², as the mean of its two sides."]}, "run_times": {"this_property": ["The learned potential PET-OMat, first guess at the structure, which DFT may not use (12 atoms): 6 s on 4 vCPUs (Intel Xeon).", "The learned potential PET-OMat, screening and relaxations of candidate slabs, 4 runs (at most 112 atoms): from 31 s (1 face) to 2.9 min (13 faces) on 16 vCPUs (AMD EPYC), summing to 4.8 min.", "r²SCAN relaxation in a fixed cell, 5 runs (cell with vacuum): from 27 s (24 atoms, 36 k-points, 5 steps) to 2.7 min (36 atoms, 30 k-points, 5 steps) on 16 vCPUs, summing to 6.1 min.", "r²SCAN single point, 10 runs: from 14 s (12 atoms, 1,053 k-points) to 76 s (48 atoms, 45 k-points, cell with vacuum) on 16 vCPUs (AMD EPYC), summing to 6.3 min.", "Together these used 4.6 vCPU-hours.", "These runs were for 5 cuts of its faces together."]}}